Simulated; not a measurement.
{"fragment": "CCHCHC", "formula": "C4H2", "face": "Pt(111)", "about": "Part of a network of reactions for the thermal atomic layer deposition of Pt on itself. The slab was cut from the crystal at rev-vdW-DF2's lattice (a = 3.954 Å), and is 6.8 Å thick, with its lowest 50% of atoms held. In rev-vdW-DF2's tests of this slab with Cl, CO and an adatom, a finer k-mesh than the energies' moved an energy of adsorption by up to 0.02 eV (1.5%), a wider cell (where the site was the same) by 0.03 eV (1.7%), and more held layers by 0.04 eV (2.7%), where the percentages are of those energies' mean size.", "method": "Plane-wave PAW DFT. rev-vdW-DF2 made the structures and vibrations, from starts that learned potentials proposed, and r²SCAN+rVV10, optB88-vdW and RPBE are single points on those structures. optB88-vdW is close kin to rev-vdW-DF2, so their agreement shows little, and RPBE has no dispersion, so it binds large fragments too weakly. A star marks what is adsorbed. Each fragment is alone in its cell on a clean face, where a film that grows is crowded and rough. Energies are electronic, with no zero-point energy unless they say so. The slab is Pt76, with its lowest 38 atoms held, in a cell of 1.29 nm² by 22.5 Å, with a dipole correction. Its k-mesh is 2×2 shifted for structures and 3×3 shifted for energies, which are extrapolated from a Gaussian smearing of 0.2 eV. Each energy had a search for lower electronic states. rev-vdW-DF2's also tested for a magnet, and the other methods have spin only where it found one. Free molecules and solids were relaxed in rev-vdW-DF2 too, in cells and meshes of their own, and each method has one cutoff for them and the slab. Atoms count as bonded within 1.22 times the sum of their covalent radii plus 0.1 Å, and hollows of different stacking aren't told apart. Wavenumbers are with the slab held still, so by the reduced mass the stretch of a bond to one of its atoms is too low, by up to about half where that atom is much the lighter.", "search": "The learned potential PET-MAD relaxed 112 starts, which were made by docking it at random sites. It then tried 64 changes to the lowest. Another learned potential relaxed 144 more starts. DFT relaxed 3 of the proposed structures.", "known_errors": ["Against 9 binding energies of H, O and small molecules on Ru, Rh and Ir, derived from measurements, the mean absolute error was 0.33 eV (29% of the mean size) in rev-vdW-DF2, 0.49 (43%) in r²SCAN+rVV10, 0.33 (29%) in optB88-vdW and 0.29 (25%) in RPBE. In rev-vdW-DF2, all of them were too strong. RPBE's error is mostly that of NH₃ and two alkanes, which it binds too weakly or not at all. In rev-vdW-DF2, 7 differences between them of over 0.2 eV (0.61 on average) were 25% off, and 100% had the right sign. So rev-vdW-DF2 missed our pass mark (0.2 eV and 25%, with differences under 50% off and 85% right in sign). Trends between faces are barely tested. No measured case had a halogen, a precursor or a large ligand, or was on Mo or a compound.", "A random 75 early fragments were searched again, about three times as hard and from another seed. In rev-vdW-DF2 that found a state over 0.1 eV lower (3% of a mean formation energy) in 6 of them, by at most 0.8 eV. The larger ones among them had had about 50 to 65 starts on PET-MAD, where later ones have 112."], "first_starts_that_became_something_else_on_PET-MAD": {"CHCCHC*": 3, "cyclo[C(C)CHCH]*": 1, "cyclo[CCCHCH]*": 1, "CHCHCC*": 1}, "formation_energy_eV": {"reaction": "4 CH4(g) → CCHCHC* + 7 H2(g)", "rev-vdW-DF2": 4.41, "r²SCAN+rVV10": 4.6, "optB88-vdW": 4.63, "RPBE": 5.93, "range": "1.52 eV, 31% of their mean size (0.22 eV without RPBE)", "signs": "agree"}, "in_rev-vdW-DF2": {"bonded": "C to 3 Pt (×2); C to 1 Pt (×2)", "bonds_to_the_slab_Å": {"C1–Pt(s)": [1.97, 2.02, 2.1], "C2–Pt(s)": [2.25], "C4–Pt(s)": [2.25], "C6–Pt(s)": [1.97, 2.02, 2.1]}, "own_bonds_Å": {"C1–C2": 1.43, "C2–H3": 1.09, "C2–C4": 1.48, "C4–H5": 1.09, "C4–C6": 1.43}, "bader_charge_e": -0.35, "bader_charges_e": {"C1": -0.25, "C2": -0.02, "H3": 0.09, "C4": -0.02, "H5": 0.09, "C6": -0.25}, "work_function_eV": {"clean": 5.95, "with_it": 5.36}, "d_band_centre_of_the_bonded_atoms_when_clean_eV": -2.18, "largest_move_of_a_slab_atom_Å": 0.25, "wavenumbers_cm-1": "248 295 383 397 444 457 480 608 766 768 844 955 1110 1150 1247 1335 3070 3082", "poses_and_their_eV_above_it_on_the_structures_mesh": [["C to 3 Pt (×2); C to 1 Pt (×2)", 0.0], ["C to 3 Pt (×2)", 0.06], ["C to 3 Pt (×2); C to 1 Pt (×2)", 0.38]], "structure_Å": "C1 0.00 0.00 1.12; C2 -0.08 1.09 2.05; H3 -0.79 1.12 2.88; C4 1.11 1.97 2.06; H5 1.28 2.66 2.89; C6 2.13 1.59 1.12; Pt(s) -0.75 -1.57 0.20; Pt(s) -1.13 1.44 0.09; Pt(s) 1.66 0.00 -0.03; Pt(s) 1.08 3.08 0.09; Pt(s) 3.85 1.86 0.20"}, "run_times": ["a search for a fragment's poses with the learned potential PET-MAD (82 atoms): 671 s on 16 vCPUs (Intel Xeon).", "relaxations with a learned potential, and not DFT (82 atoms): 15 s on one shared H100.", "rev-vdW-DF2 relaxation of a slab, 4 runs (76 to 82 atoms): 85 to 155 s each on 16 vCPUs (AMD EPYC, Intel Xeon).", "rev-vdW-DF2 single point on a slab, with a search for lower electronic states, 4 runs (76 to 82 atoms): 46 to 1,169 s each on 16 vCPUs (AMD EPYC, Intel Xeon).", "r²SCAN+rVV10 single point on a slab, with a search for lower electronic states, 2 runs (76 to 82 atoms): 208 to 303 s each on 16 vCPUs (AMD EPYC).", "optB88-vdW single point on a slab, with a search for lower electronic states, 2 runs (76 to 82 atoms): 71 to 253 s each on 16 vCPUs (AMD EPYC, Intel Xeon).", "RPBE single point on a slab, with a search for lower electronic states, 2 runs (76 to 82 atoms): 50 to 78 s each on 16 vCPUs (AMD EPYC).", "rev-vdW-DF2 force constants of an adsorbate by finite differences in the DFT code (82 atoms): 1,385 s on 16 vCPUs (Intel Xeon)."]}